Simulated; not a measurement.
{"formula": "Tm2S3", "space_group": "R-3c", "property": "Seebeck coefficient against doping and temperature", "of": {"carriers": "electrons"}, "method": {"name": "Boltzmann equation at a constant relaxation time, on HSE06's bands without spin–orbit coupling, as our own script fitted them to its levels and r²SCAN's", "program": "Our DFT code and BoltzTraP2 26.3.1", "known_error": "In our only tests with gaps over 1 eV in r²SCAN, on three oxides and TiCoSb, whose gaps reach 2.2 eV, it fell short of all 14 measured coefficients, typically by a third. Those tests were with spin–orbit coupling."}, "notes": ["BoltzTraP2 interpolated the bands from 264 k-points that symmetry leaves distinct, and misses further points near the edges by about 2 meV.", "Each mass is that of one parabolic band with as many electrons and the same conductivity or Seebeck coefficient.", "The values without an axis are for grains of all orientations side by side.", "While one sign of carrier conducts, the coefficient depends on how the relaxation time changes with energy, and not on its length. The second set of values has scattering in proportion to the density of states, which in doped crystals missed measurements by more, nearly always falling short, and sometimes had the wrong sign.", "Doping only moves the Fermi level in the static crystal's bands, which is crude at 10²¹ per cm³. Phonon drag and polarons are left out, and whether the crystal can be so doped or so heated isn't calculated.", "The remaining notes are on the crystal's structure and ground state.", "A real form can lie above another if it is made at high pressure or temperature. DFT can also misrank two forms, as r²SCAN puts rutile above anatase, and hcp Co above bcc.", "Tm is calculated as trivalent, with its 4f electrons held in the core, so their moment and levels are left out. Its PAW file is pslibrary's, regenerated with an added f projector that was set by agreement with VASP.", "Tm's empty 4f level may really lie below the conduction band, and narrow the gap.", "The gap in r²SCAN is usually too narrow, unless a real 4f level lies inside it."], "caution": "Some of these results are doubtful; see the notes after them.", "structure": {"cell": {"a": 6.765, "c": 18.269}, "sites": [["Tm", "12c", 0, 0, 0.1506], ["S", "18e", 0.3031, 0, 0.25]], "relaxed_in": "r²SCAN", "starting_structure": "a measured one from the Crystallography Open Database"}, "values": {"net_doping_per_cm3": [1e+18, 1e+19, 1e+20, 1e+21], "seebeck_coefficient_microvolt_per_K": {"300 K": [-687, -489, -293, -106], "600 K": [-751, -552, -354, -158], "900 K": [-783, -584, -386, -188]}, "seebeck_coefficient_with_scattering_by_density_of_states_microvolt_per_K": {"300 K": [-634, -437, -249, -97], "600 K": [-730, -532, -336, -149], "900 K": [-772, -573, -375, -181]}, "seebeck_coefficient_by_axis_microvolt_per_K": {"a": {"300 K": [-690, -492, -296, -110], "600 K": [-755, -556, -358, -162], "900 K": [-786, -587, -389, -190]}, "c": {"300 K": [-674, -476, -280, -88], "600 K": [-731, -533, -335, -138], "900 K": [-767, -568, -370, -174]}}, "conductivity_over_relaxation_time_1e18_per_ohm_m_s": {"300 K": [0.029, 0.29, 2.9, 27], "600 K": [0.026, 0.26, 2.6, 24], "900 K": [0.023, 0.23, 2.3, 22]}, "conductivity_over_relaxation_time_by_axis_1e18_per_ohm_m_s": {"a": {"300 K": [0.036, 0.36, 3.6, 33], "600 K": [0.032, 0.32, 3.2, 31], "900 K": [0.029, 0.29, 2.9, 28]}, "c": {"300 K": [0.016, 0.16, 1.6, 13], "600 K": [0.012, 0.12, 1.2, 11], "900 K": [0.01, 0.1, 1.0, 9.1]}}, "fermi_level_above_the_conduction_band_bottom_eV": {"300 K": [-0.14, -0.08, -0.02, 0.07], "600 K": [-0.34, -0.22, -0.1, 0.05], "900 K": [-0.55, -0.37, -0.19, 0.01]}, "conductivity_mass_in_electron_masses": {"300 K": [0.96, 0.96, 0.97, 1.1], "600 K": [1.1, 1.1, 1.1, 1.2], "900 K": [1.2, 1.2, 1.2, 1.3]}, "seebeck_mass_in_electron_masses": {"300 K": [4.5, 4.5, 4.5, 3.9], "600 K": [3.7, 3.7, 3.6, 3.3], "900 K": [3.1, 3.1, 3.1, 2.9]}, "highest_power_factor_over_relaxation_time_1e10_W_per_m_K2_s": {"300 K": 36, "600 K": 61, "900 K": 76}, "doping_at_that_power_factor_per_cm3": {"300 K": 4e+20, "600 K": 8e+20, "900 K": 1e+21}, "seebeck_coefficient_at_that_power_factor_microvolt_per_K": {"300 K": -169, "600 K": -178, "900 K": -188}, "gap_of_these_bands_eV": 3.47}, "ground_state": {"method": "r²SCAN", "program": "our DFT code", "energy_above_hull_meV_per_atom": 13, "magnetic_order_without_4f_moments": "none"}, "notes_on_the_results": {"notes": ["The bands are r²SCAN's, corrected by a fit to HSE06's own levels at 53 k-points. Near the edges the fit misses a point that is left out of it by about 2 meV, on average.", "The bands have a gap of 3.47 eV, against a gap of 2.92 eV in r²SCAN. The 4f electrons of Tm are held in the core. That leaves out their moments, which would scatter the carriers, and their levels, which may lie in the gap and trap them.", "Within 0.3 eV of their bottom, the conduction bands have minima at a point near k = (0.29, 0.31, 0.03) (6 valleys). Here k is in the reciprocal axes of the conventional cell. Valleys with a barrier of under 15 meV between them count as one.", "These bands leave out spin–orbit coupling, which our DFT code can't give with the PAW files that we made to hold 4f in the core. It would change the coefficient wherever it splits or moves a band's edge. In VASP's r²SCAN, the bands have a gap of 2.87 eV with it, and a gap of 2.93 eV without.", "The highest power factor is sought among the dopings of 10¹⁷ to 10²¹ per cm³ that give the coefficient the carriers' own sign, and leave the Fermi level within 0.5 eV of the gap. At 900 K it is still rising at one of those limits.", "The remaining notes are on the crystal's structure and ground state.", "The crystal lies 13 meV per atom above another structure of this formula, a measured one (COD 1537163) in space group Ia-3."]}, "run_times": {"this_property": ["Our DFT code, r²SCAN single point with band energies, 4 runs (10 atoms, 50 k-points): from 8 s (bands at 5 k-points) to 15 s (bands at 14 k-points) on 4 vCPUs (Intel Xeon), summing to 47 s.", "Our DFT code, r²SCAN single point with band energies, 2 runs (10 atoms, 50 k-points): 13 s (bands at 133 k-points) and 16 s (bands at 124 k-points) on 16 vCPUs (Intel Xeon).", "Gaussian-process model of a hybrid's correction to the bands, 3 runs: 1 to 2 s each on 4 vCPUs (AMD EPYC), summing to 5 s.", "Our DFT code, HSE06 single point with band energies, 2 runs (10 atoms, 25 k-points, light settings): 2.1 min (bands at 20 k-points) and 3.6 min (bands at 28 k-points) on 16 vCPUs (Intel Xeon).", "BoltzTraP2, band interpolation and Boltzmann transport (10 atoms, 10 bands, 264 irreducible k-points): 6 s on 4 vCPUs (AMD EPYC).", "BoltzTraP2, band interpolation and search for valleys (10 atoms, 10 bands, 264 irreducible k-points): 3 s on 4 vCPUs (AMD EPYC).", "Together these used 1.7 vCPU-hours."]}}